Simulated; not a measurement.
{"title": "On β-ZrF₄(100), one Zr atom takes 1 CH₃CN", "sort": "ligand addition", "process": "A model of a step in thermal atomic layer etching. Materials and reagents are varied systematically, so this pair needn't be a known or workable etch.", "surface": "β-ZrF₄(100). The reacting atom is one of the top Zr atoms, chosen for its low coordination. It starts with 6 F as neighbours, of which 1 F is terminal.", "notation": "Each energy is that of its equation's right side less the left, so it's negative where energy is released. What isn't in square brackets is a gas.", "series": [{"series": "On fluorides and fluorinated surfaces, a metal atom takes 1 CH₃CN", "what_changes": "the surface", "here": "β-ZrF₄(100)"}, {"series": "On β-ZrF₄(100), one Zr atom takes 1 of a neutral base", "what_changes": "the ligand", "here": "CH₃CN"}, {"series": "On β-ZrF₄(100), one Zr atom takes one CH₃CN after another", "what_changes": "their number", "here": 1}], "method": {"slab": "The slab was cut from the crystal, at r²SCAN+rVV10's lattice, as a stoichiometric and nonpolar one whose ending the learned potential PET-MAD chose. Both its sides were relaxed in r²SCAN+rVV10 before its lowest atoms were held. For this record DFT relaxed all but the 54 held atoms of the slab's 160 (Zr₃₂F₁₂₈), in a periodic cell of 12.59 by 12.59 Å at 75° (1.54 nm²) that is 32.5 Å high.", "dft": "Plane-wave PAW DFT in our DFT code, with a cutoff of 570 eV (around which the plane waves fade out), the Γ point alone, Gaussian smearing of 0.02 eV and a dipole correction. Each gas is one molecule in a box, at the same cutoff. Structures were converged on r²SCAN+rVV10's own forces, to 0.03 eV/Å unless a doubt says otherwise, by our optimiser, in which a learned potential only chooses the next point. Each energy is then a single point with a search for lower electronic states, magnetic ones included. The values in HSE06-D3(BJ), rev-vdW-DF2, RPBE and ωB97M-V are such single points on r²SCAN+rVV10's structures, and not those methods' own minima or saddles. RPBE has no dispersion term, so can put a state that dispersion binds, as it does a large adsorbed molecule, far too high.", "search": "Each changed surface was searched with the potential PET-MAD-S 1.6, learned from r²SCAN without spin, with D3(BJ) added, in 144 to 480 relaxations from random starts, short hot dynamics, ligands placed anew and hops of anions. Only forms in which every ligand is whole and bonded to the reacting atom, and no other metal atom has moved by over 1.6 Å, were counted. Those counts include a deeper search, from new starts and with more moves of anions, for the surface without its Zr atom and 4 F. The vacancy was also searched without the limit on moves, which gained 0.1 eV at most. Molecules' shapes and spins were searched with the learned potential OrbMol-v2. DFT relaxed the lowest one or few of each, and its own lowest is given. A lower form may exist.", "crystal": "The bulk crystal is ZrF₄ in the space group C2/c, relaxed in r²SCAN+rVV10, with a 3×3×4 mesh of k-points."}, "known_errors": ["This sort of step hasn't been checked against measurements on surfaces.", "A search with twice the effort and another seed led DFT to a form of one of the changed surfaces over 0.1 eV lower in 11 of 46 repeated cases (by up to 1.33 eV). Those repeats were made without any deeper search. On halides, slabs with 1.5 to 2.1 times the atoms changed 12 cases' energies by 0.076 eV on average (2.1% of their mean size), and by at most 0.22. VASP, on the same structures and where it found the same total moments, changed 26 cases' energies by 0.035 eV on average (1.3% of their mean size), and by at most 0.18. A finer k-mesh changed 24 cases' energies by 0.007 eV on average (0.2% of their mean size), and by at most 0.08.", "With two or more ligands on the atom, one search alone can miss a far lower form. ", "Molecules and crystals passed our check of the changes between like cases, against measured or tabulated enthalpies, which include the vibrations that these energies lack. r²SCAN+rVV10's mean errors, with their shares of the enthalpies' mean size, were 0.17 eV (5%) for 19 sublimations of halides, 0.10 eV (9%) for 13 gaseous dimers and adducts, 0.31 eV (33%) for 9 gas reactions that each exchange two to four F for Cl (half of it from InF₃ alone) and 0.33 eV (35%) for 4 reactions that form gaseous acetylacetonates. In the first two groups its values mostly lie above the enthalpies. On r²SCAN+rVV10's structures the four shares were 4, 8, 50 and 52% in HSE06-D3(BJ); 11, 10, 39 and 46% in rev-vdW-DF2; 43, 42, 41 and 53% in RPBE; 4, 5, 35 and 24% in ωB97M-V.", "Energies are electronic ones, extrapolated to no smearing, with no zero-point, thermal or entropy terms and no spin–orbit coupling. They hold for this slab and coverage, and the slab's size wasn't varied for this case.", "These are differences between minima. No barrier was calculated, nor any decomposition of the ligands, and each gas is the one written molecule, though some would condense or form larger ones."], "values": [{"quantity": "energy to take up the last ligand", "definition": "[the starting surface] + CH₃CN → [the surface with 1 CH₃CN on its Zr atom]", "eV": {"r²SCAN+rVV10": -1.58, "HSE06-D3(BJ)": -1.49, "rev-vdW-DF2": -1.36, "RPBE": -0.56, "ωB97M-V": -1.57}, "agreement": "The 4 methods with dispersion agree on the sign, and span 0.22 eV, or 14% of r²SCAN+rVV10's value. RPBE, without dispersion, has the same sign as r²SCAN+rVV10."}, {"quantity": "energy for the atom to leave with its ligands", "definition": "[the surface with 1 CH₃CN on its Zr atom] → [the surface without its Zr atom and 4 F] + ZrF₄(CH₃CN)", "eV": {"r²SCAN+rVV10": 4.22, "HSE06-D3(BJ)": 3.83, "rev-vdW-DF2": 3.22, "RPBE": 0.74, "ωB97M-V": 4.27}, "agreement": "The 4 methods with dispersion agree on the sign, and span 1.05 eV, or 25% of r²SCAN+rVV10's value. RPBE, without dispersion, has the same sign as r²SCAN+rVV10."}, {"quantity": "energy for the atom to leave as its plain halide", "definition": "[the starting surface] → [the surface without its Zr atom and 4 F] + ZrF₄", "eV": {"r²SCAN+rVV10": 3.45, "HSE06-D3(BJ)": 3.1, "rev-vdW-DF2": 2.56, "RPBE": 0.65, "ωB97M-V": 3.49}, "agreement": "The 4 methods with dispersion agree on the sign, and span 0.93 eV, or 27% of r²SCAN+rVV10's value. RPBE, without dispersion, has the same sign as r²SCAN+rVV10."}, {"quantity": "energy of the whole removal from this site", "definition": "[the starting surface] + CH₃CN → [the surface without its Zr atom and 4 F] + ZrF₄(CH₃CN)", "eV": {"r²SCAN+rVV10": 2.64, "HSE06-D3(BJ)": 2.35, "rev-vdW-DF2": 1.86, "RPBE": 0.18, "ωB97M-V": 2.7}, "agreement": "The 4 methods with dispersion agree on the sign, and span 0.84 eV, or 32% of r²SCAN+rVV10's value. RPBE, without dispersion, has the same sign as r²SCAN+rVV10."}, {"quantity": "energy of the whole removal from the bulk crystal", "definition": "[one Zr atom's share of the bulk crystal] + CH₃CN → ZrF₄(CH₃CN)", "eV": {"r²SCAN+rVV10": 1.78, "HSE06-D3(BJ)": 1.53, "rev-vdW-DF2": 1.18, "RPBE": -0.09, "ωB97M-V": 1.83}, "agreement": "The 4 methods with dispersion agree on the sign, and span 0.65 eV, or 37% of r²SCAN+rVV10's value. RPBE, without dispersion, has the opposite sign to r²SCAN+rVV10."}], "states": {"about": "All of these are r²SCAN+rVV10's, unless a key names another method. An atom's number is its place in the cell, and a bonded neighbour is any atom within about 1.3 times the sum of the covalent radii. A slab's gap and edges are those of the whole thin slab at its k-points, surface states and underside included, so they aren't the material's own. Where a molecule has no bound empty level, its LUMO is a state of its box. The dipole is the whole cell's, and is positive where its positive end is on top. Numbers differ from state to state. Positions are those of the reacting atom, its ligands and their bonded neighbours, or of the atoms around a vacancy, with the vacuum along +z.", "each": [{"state": "the starting surface", "formula": "Zr₃₂F₁₂₈", "bonded_neighbours_Å": {"Zr25": "F143 1.87, F133 2.02, F110 2.03, F119 2.04, F124 2.05, F116 2.12"}, "bonds_that_tie_it_to_the_surface_Å": {"Zr25": [2.02, 2.03, 2.04, 2.05, 2.12]}, "bader_charges_e": {"Zr25": 2.88}, "gap_eV": {"r²SCAN+rVV10": 5.56, "HSE06-D3(BJ)": 7.06}, "band_edges_from_the_vacuum_eV": {"r²SCAN+rVV10": {"highest_filled": -10.82, "lowest_empty": -5.26}, "HSE06-D3(BJ)": {"highest_filled": -11.98, "lowest_empty": -4.92}}, "dipole_e_Å": 0.01, "positions_Å": "Zr25 15.18 11.83 17.91; F110 17.09 11.22 18.23; F116 15.98 12.85 16.23; F119 13.26 11.81 17.20; F124 15.23 10.32 16.52; F133 14.82 13.74 18.44; F143 14.66 11.03 19.52"}, {"state": "the surface with 1 CH₃CN on its Zr atom", "formula": "Zr₃₂C₂H₃NF₁₂₈", "other_starts_relaxed_by_dft_lie_higher_by_eV": [0.14], "bonded_neighbours_Å": {"Zr25": "F143 1.88, F133 2.07, F110 2.08, F119 2.09, F124 2.10, F116 2.11, N161 2.32"}, "bonds_that_tie_it_to_the_surface_Å": {"Zr25": [2.07, 2.08, 2.09, 2.1, 2.11]}, "ligands'_bonds_to_metal_atoms_Å": ["CH₃CN: N161–Zr25 2.32"], "rise_from_its_starting_place_Å": 0.01, "bader_charges_e": {"Zr25": 2.89, "N161": -1.42, "sum over the ligands": 0.11}, "gap_eV": {"r²SCAN+rVV10": 5.42, "HSE06-D3(BJ)": 6.65}, "band_edges_from_the_vacuum_eV": {"r²SCAN+rVV10": {"highest_filled": -9.93, "lowest_empty": -4.51}, "HSE06-D3(BJ)": {"highest_filled": -10.81, "lowest_empty": -4.16}}, "dipole_e_Å": 0.66, "positions_Å": "Zr25 15.21 11.89 17.92; F110 17.02 10.91 18.22; F116 16.00 12.86 16.22; F119 13.27 11.60 17.22; F124 15.27 10.35 16.49; F133 14.22 13.70 18.13; F143 14.66 11.17 19.57; N161 16.62 13.35 19.04; C162 17.19 14.08 19.71; C163 17.89 15.00 20.57; H164 18.85 15.26 20.12; H165 18.07 14.52 21.53; H166 17.29 15.90 20.69"}, {"state": "CH₃CN", "formula": "C₂H₃N", "bader_charges_e": {"N1": -1.26}}, {"state": "the surface without its Zr atom and 4 F", "formula": "Zr₃₁F₁₂₄", "other_starts_relaxed_by_dft_lie_higher_by_eV": [0.0, 0.06, 0.11, 0.2], "bonded_neighbours_Å": {"F121": "Zr27 1.91", "F129": "Zr24 1.89", "F109": "Zr21 1.89", "Zr24": "F139 1.89, F129 1.89, F114 2.02, F115 2.12, F140 2.15, F120 2.17", "Zr21": "F109 1.89, F137 1.89, F138 2.05, F110 2.08, F112 2.13, F124 2.15", "Zr23": "F144 1.86, F111 2.04, F113 2.07, F116 2.07, F132 2.08, F123 2.09", "Zr26": "F89 2.03, F69 2.04, F120 2.05, F91 2.05, F67 2.09, F131 2.10, F128 2.11", "F116": "Zr23 2.07, Zr7 2.21"}, "gap_eV": {"r²SCAN+rVV10": 5.34, "HSE06-D3(BJ)": 6.87}, "dipole_e_Å": -0.05, "positions_Å": "Zr21 18.72 9.60 18.00; Zr23 11.12 11.19 16.97; Zr24 13.94 15.61 17.89; Zr26 16.74 14.57 15.05; F109 17.22 10.01 19.06; F116 12.07 10.85 15.17; F121 15.20 10.43 16.27; F129 13.27 13.93 18.42"}, {"state": "ZrF₄(CH₃CN)", "formula": "ZrC₂H₃NF₄", "bonded_neighbours_Å": {"Zr1": "F5 1.91, F3 1.92, F4 1.92, F2 1.92, N6 2.44"}, "bader_charges_e": {"Zr1": 2.77, "F2": -0.71, "F3": -0.71, "F4": -0.71, "F5": -0.7, "N6": -1.35}, "homo_lumo_gap_eV": {"r²SCAN+rVV10": 7.45, "HSE06-D3(BJ)": 8.91}, "positions_Å": "Zr1 8.30 10.53 7.51; F2 9.13 9.23 6.38; F3 6.46 10.24 7.99; F4 9.41 11.42 8.80; F5 8.08 11.96 6.25; N6 8.58 8.72 9.12; C7 8.71 7.87 9.88; C8 8.88 6.80 10.83; H9 9.33 7.19 11.74; H10 9.53 6.03 10.40; H11 7.91 6.36 11.06"}, {"state": "ZrF₄", "formula": "ZrF₄", "bonded_neighbours_Å": {"Zr1": "F5 1.90, F3 1.90, F2 1.90, F4 1.90"}, "bader_charges_e": {"Zr1": 2.75, "F5": -0.69}}]}, "run_times": ["r²SCAN+rVV10 relaxation in our DFT code, with the learned potential PET-MAD choosing the steps, 13 runs (155 to 166 atoms): 52 to 121 s each on 16 vCPUs (AMD EPYC).", "r²SCAN+rVV10 single point in our DFT code, with a search for lower electronic states, 13 runs (155 to 166 atoms): 105 to 971 s each on 16 vCPUs (AMD EPYC, Intel Xeon, Intel Xeon 6975P-C).", "search for low forms with the learned potential PET-MAD and D3(BJ), 3 runs (155 to 166 atoms): 2,360 to 3,396 s each on 16 vCPUs (AMD EPYC, Intel Xeon).", "search for low forms with the learned potential PET-MAD and D3(BJ), 3 runs (155 to 160 atoms): 2,904 to 3,748 s each on 32 vCPUs (AMD EPYC).", "rev-vdW-DF2 single point in our DFT code, with a search for lower electronic states, 4 runs (155 to 166 atoms): 51 to 209 s each on 16 vCPUs (AMD EPYC, Intel Xeon).", "RPBE single point in our DFT code, with a search for lower electronic states, 4 runs (155 to 166 atoms): 42 to 76 s each on 16 vCPUs (AMD EPYC).", "HSE06-D3(BJ) single point in our DFT code, with a search for lower electronic states, 2 runs (155 to 160 atoms): 21 to 23 s each on one H200.", "ωB97M-V single point in our DFT code, with a search for lower electronic states (160 atoms): 59 s on one H200.", "HSE06-D3(BJ) single point in our DFT code, with a search for lower electronic states, 2 runs (155 to 166 atoms): 22 to 24 s each on one H100.", "ωB97M-V single point in our DFT code, with a search for lower electronic states, 3 runs (155 to 166 atoms): 62 to 82 s each on one H100.", "search for a molecule's low forms with the learned potential OrbMol-v2, 3 runs (5 to 11 atoms): 13 to 19 s each on 8 vCPUs (AMD EPYC, Intel Xeon).", "r²SCAN+rVV10 relaxation of a molecule in our DFT code, with the learned potential OrbMol-v2 choosing the steps, 3 runs (5 to 11 atoms): 17 to 47 s each on 16 vCPUs (AMD EPYC, Intel Xeon).", "r²SCAN+rVV10 single point of a molecule in our DFT code, with a search for lower electronic states, 3 runs (5 to 11 atoms): 44 to 152 s each on 8 vCPUs (AMD EPYC, AMD EPYC 9755, Intel Xeon).", "rev-vdW-DF2 single point of a molecule in our DFT code, with a search for lower electronic states, 3 runs (5 to 11 atoms): 20 to 54 s each on 8 vCPUs (AMD EPYC, Intel Xeon).", "RPBE single point of a molecule in our DFT code, with a search for lower electronic states, 3 runs (5 to 11 atoms): 12 to 27 s each on 8 vCPUs (AMD EPYC, AMD EPYC 9755).", "HSE06-D3(BJ) single point of a molecule in our DFT code, with a search for lower electronic states (6 atoms): 26 s on 8 vCPUs (AMD EPYC).", "a run of our DFT code that needed more memory (6 atoms): 226 s on 8 vCPUs (Intel Xeon).", "ωB97M-V single point of a molecule in our DFT code, with a search for lower electronic states (6 atoms): 77 s on 16 vCPUs (AMD EPYC).", "HSE06-D3(BJ) single point of a molecule in our DFT code, with a search for lower electronic states (11 atoms): 10 s on one H100.", "ωB97M-V single point of a molecule in our DFT code, with a search for lower electronic states (11 atoms): 19 s on one H100.", "HSE06-D3(BJ) single point of a molecule in our DFT code, with a search for lower electronic states (5 atoms): 12 s on one H200.", "ωB97M-V single point of a molecule in our DFT code, with a search for lower electronic states (5 atoms): 14 s on one H200.", "r²SCAN+rVV10 single point of the bulk crystal in our DFT code, with a search for lower electronic states (30 atoms): 18 s on 16 vCPUs (AMD EPYC).", "rev-vdW-DF2 single point of the bulk crystal in our DFT code, with a search for lower electronic states (30 atoms): 11 s on 16 vCPUs (AMD EPYC).", "RPBE single point of the bulk crystal in our DFT code, with a search for lower electronic states (30 atoms): 10 s on 16 vCPUs (AMD EPYC).", "HSE06-D3(BJ) single point of the bulk crystal in our DFT code, with a search for lower electronic states (30 atoms): 23 s on one H200.", "ωB97M-V single point of the bulk crystal in our DFT code, with a search for lower electronic states (30 atoms): 36 s on one H200."]}